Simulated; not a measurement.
{"formula": "Pr2O2Te", "space_group": "I4/mmm", "property": "infrared spectrum", "method": {"name": "r²SCAN, from the harmonic vibrations at Γ and the Born charges", "program": "our DFT code", "known_error": "In our tests of r²SCAN on 200 measured infrared and Raman lines of 41 crystals, half of the frequencies were within 1.6% and nine in ten within 7%, soft ones worst, but no intensity was compared with a measurement; none of those tests used our PAW files with 4f in the core."}, "notes": ["By symmetry, the optical modes are A1g + B1g + 2Eg, seen in Raman spectra alone; and 2A2u + 2Eu, seen in infrared spectra alone.", "Only a few kinds of bond are examined in naming a mode's motion, so it may also stretch others.", "The lines are at their harmonic, transverse frequencies. Stability away from Γ wasn't calculated. Intensities are areas, averaged over directions and for a mole of the formula as it's written. A relative one has the largest as 100, and is null where symmetry forbids the line. Brackets give the direction of the field that is absorbed. Only the main shares of the kinetic energy are given.", "The values leave out spin–orbit coupling.", "The remaining notes are on the crystal's structure and ground state.", "Pr is calculated as trivalent, with its 4f electrons held in the core, so their moment and levels are left out. Its PAW file is pslibrary's, regenerated with an added f projector that was set by agreement with VASP.", "Pr's filled 4f level can really lie above the anions' bands, and narrow the gap greatly.", "The gap in r²SCAN is usually too narrow, unless a real 4f level lies inside it.", "With spin–orbit coupling a gap in r²SCAN is usually too narrow, so it needn't be nearer the real one than the gap without.", "The ground state's values with spin–orbit coupling are our DFT code's without it, plus the changes that VASP finds in r²SCAN, since our DFT code can't add it with our PAW files that hold 4f electrons in the core."], "caution": "The crystal's structure or ground state is in some doubt; see the notes after the results.", "structure": {"cell": {"a": 4.097, "c": 13.063}, "sites": [["Pr", "4e", 0, 0, 0.3406], ["O", "4d", 0, 0.5, 0.25], ["Te", "2a", 0, 0, 0]], "relaxed_in": "r²SCAN", "starting_structure": "a measured one from the Crystallography Open Database"}, "values": {"infrared_active_lines": 4, "strongest_line_cm-1": 344, "its_intensity_km_per_mol": 2749, "total_intensity_km_per_mol": 4249, "highest_polar_longitudinal_frequency_cm-1": 532, "lines": [{"frequency_cm-1": 69, "symmetry": "Eu (⊥ c)", "relative_intensity": 8, "raman_active": false, "kinetic_energy": "Te 71%, Pr 27%"}, {"frequency_cm-1": 98, "symmetry": "A2u (∥ c)", "relative_intensity": 4, "raman_active": false, "kinetic_energy": "Te 70%, Pr 30%"}, {"frequency_cm-1": 123, "symmetry": "Eg", "relative_intensity": null, "raman_active": true, "kinetic_energy": "Pr 99%"}, {"frequency_cm-1": 196, "symmetry": "A1g", "relative_intensity": null, "raman_active": true, "kinetic_energy": "Pr 100%"}, {"frequency_cm-1": 344, "symmetry": "B1g", "relative_intensity": null, "raman_active": true, "kinetic_energy": "O 100%", "motion": "stretches Pr–O"}, {"frequency_cm-1": 344, "symmetry": "Eu (⊥ c)", "relative_intensity": 100, "raman_active": false, "kinetic_energy": "O 91%", "motion": "stretches Pr–O"}, {"frequency_cm-1": 427, "symmetry": "A2u (∥ c)", "relative_intensity": 42, "raman_active": false, "kinetic_energy": "O 92%", "motion": "stretches Pr–O"}, {"frequency_cm-1": 470, "symmetry": "Eg", "relative_intensity": null, "raman_active": true, "kinetic_energy": "O 99%", "motion": "stretches Pr–O"}]}, "ground_state": {"method": "r²SCAN", "program": "our DFT code", "energy_above_hull_meV_per_atom": 0, "magnetic_order_without_4f_moments": "none"}, "notes_on_the_results": {"notes": ["The Born charges, as means over directions and each element's atoms, are 4.28 for Pr, −3.02 for O and −2.52 for Te.", "The remaining notes are on the crystal's structure and ground state.", "The ground state's band edges weren't searched for again with spin–orbit coupling, so its gap with that may be too wide."]}, "run_times": {"this_property": ["Our DFT code, r²SCAN DFPT Γ-point phonons, permittivity and Born charges with their ground state (5 atoms, 147 k-points, 256-point k-mesh for the field's response in a reduced basis, 1,872-point k-mesh for the sum of the electric susceptibility): 3.2 min on 4 vCPUs (Intel Xeon)."]}}